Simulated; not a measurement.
{"formula": "La3CuZn", "space_group": "Cmcm", "property": "magnetic ground state among collinear orders", "method": {"name": "r²SCAN", "program": "dft", "known_error": "On metals with no moment on V to Ni or in an f shell in our tests, it told rightly whether a magnet has a net moment or is an antiferromagnet in 4 of 7, gave moments to 7 of 18 that have no magnetic order, and made weak magnets' moments several times too large. Its competing phases and elements may have used any of our builds. Put on one zero, their energies agreed within 0.13 meV per atom in nine of ten, but about one magnetic run in fifty ended in another state."}, "notes": ["The moments are spins alone, and a site's is that within a sphere whose radius is about 0.4 of its atom's shortest bond.", "A label such as La1 counts that element's sites, in the structure's order."], "caution": "Some of these results are doubtful; see the notes after them.", "structure": {"cell": {"a": 5.303, "b": 19.884, "c": 5.295}, "sites": [["La", "4c", 0, 0.0685, 0.25], ["La", "4c", 0, 0.2492, 0.25], ["La", "4c", 0, 0.4292, 0.25], ["Cu", "4c", 0, 0.6566, 0.25], ["Zn", "4c", 0, 0.8437, 0.25]], "relaxed_in": "r²SCAN", "starting_structure": "a calculated one from the Alexandria database"}, "values": {"magnetic_order": "antiferromagnetic", "kind_of_order_is_decided_in_this_method": true, "net_moment_μB_per_formula_unit": 0.0, "site_moments_μB": {"La1": [0.19, -0.19], "La3": [0.17, -0.17], "Zn": [0.04, -0.04]}, "list_of_orders": [{"order": "the ground state's order (spins opposed in none of the La1–La1 pairs at 5.30 Å, none of the La3–La3 pairs at 5.30 Å and all of the La1–La3 pairs at 7.17 Å)", "energy_meV_per_magnetic_atom": -6.5}, {"order": "parallel spins", "energy_meV_per_magnetic_atom": 0}, {"order": "parallel spins (0.2 μB on only half of the La)", "energy_meV_per_magnetic_atom": 1.0}]}, "ground_state": {"method": "r²SCAN", "program": "dft", "energy_above_hull_meV_per_atom": 39}, "notes_on_the_results": {"notes": ["By their coarse meshes of k-points, the list's energies can be several meV off.", "Spins are parallel out to 6.56 Å, and opposed in all of the La1–La3 pairs at 7.17 Å and in none of the La1–La1 pairs at 7.49 Å. The spins form (010) layers 2.8 to 7.2 Å apart, two up and two down. DFT often gives a metal weak moments that the real one lacks, so this one's may not be real.", "This is the lowest state found from 21 collinear starts. The list's distances and energies, per magnetic atom, are from rougher runs with fewer k-points, on the structure relaxed from parallel spins. With the full k-points, and relaxed only where that promised a gain, this state lies 4.8 meV per magnetic atom below parallel spins. Relaxing this order promised next to no gain, so its structure is the one to which the parallel start relaxed. The list leaves out further states, from +1.2 up. The atoms that count as magnetic here are 2/3 of the La."]}}